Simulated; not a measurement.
{"material": "amorphous Si₆₀N₄₀ at 2.742 g/cm³", "family": "covalent amorphous films", "design": {"base": "Si", "second": "N", "second_percent": 40, "third": null, "third_percent": 0, "fourth": null, "fourth_percent": 0, "packing": 100}, "nominal_atomic_percent": {"N": 40.0, "Si": 60.0}, "method": "One cell of this glass, which learned potentials quenched from the melt and DFT then relaxed. One cell's values scatter about the glass's. Springs hindered gas molecules from forming while it was hot, and where there is Si they also hinder any O from bonding to C or H. The density is an input. So fast a quench leaves far more dangling bonds than a real film has, and the composition may really crystallise or unmix. VASP then calculated the cells in r²SCAN+rVV10 at one k-point, without spin. A cell counts as relaxed if no force is over 0.15 eV/Å. A learned potential proposes how the ions follow a strain or a field, and directions in which it slides are pinned. That can leave one cell's modulus a fifth too high. The moduli are Voigt's averages, an upper bound. Neighbours are counted within 0.4 Å of the sum of their covalent radii but not across four-membered rings, and their means are over the atoms other than hydrogen. The mean bond length averages each kind of bond's median, and leaves out bonds to hydrogen. The formation energy is from the elements' crystals and molecules, whose runs had their own cutoff and k-meshes, with no correction. The electrons' responses are plain r²SCAN's. The spectrum is of independent electrons on a finer mesh, with the empty bands raised by HSE06's shift. The index is at 633 nm, from ε∞ in a finite field, with that spectrum's dispersion. A defect's absorption can pull a cell's index below √ε∞.", "check_against_measurements": {"summary": "Against measurements on deposited films, at their measured densities, this method's mean error, and its root-mean-square error in a change, were: Young's modulus 15% high and 31% (9 cases, and 4 with no value); index 31% high and 76% (10 cases, and 7 with no value); dielectric constant κ 4% low and 23% (13 cases, and 1 with no value). Over amorphous materials of all sorts, they were 1% high and 2% for 50 bond lengths, and 1% high and 13% for 53 coordination numbers. The index did no better than predicting no change. No formation energy or thermal conductivity was compared.", "properties": {"Young's modulus": {"bar": "missed, with an error in a change of 31%, against a bar of 22% and 143% for predicting no change", "least_change_taken_as_resolved": "37%"}, "dielectric constant κ": {"bar": "missed, with an error in a change of 23%, against a bar of 15% and 40% for predicting no change", "least_change_taken_as_resolved": "27%"}, "mean bond length": {"bar": "missed, with an error in a change of 2.7% among films, against a bar of 2% and 22% for predicting no change", "least_change_taken_as_resolved": "4%"}, "mean coordination number": {"bar": "missed, with an error in a change of 13% (15% among films), against a bar of 10% and 69% for predicting no change", "least_change_taken_as_resolved": "17%"}}, "failed": {"refractive index": "an error in a change of 76%, against a bar of 3.5% and 18% for predicting no change"}}, "atoms_in_the_cell": {"N": 40, "Si": 60}, "density_g_per_cm3": 2.742, "youngs_modulus_gpa": 195.151, "mean_coordination": 3.66, "mean_bond_length_angstrom": 1.962, "formation_energy_ev_per_atom": -0.603, "pressure_gpa": -1.147, "bulk_modulus_gpa": 127.709, "shear_modulus_gpa": 78.354, "failures": [], "structure_from_the_learned_potential": {"cubic_cell_side_angstrom": 11.079, "positions_angstrom": {"N": [[1.953, 9.591, 8.61], [7.406, 2.403, 10.678], [8.373, 6.173, 4.22], [6.021, 7.659, 4.164], [6.201, 10.982, 10.276], [3.919, 10.268, 1.064], [7.455, 7.148, 6.597], [8.842, 0.302, 9.433], [8.684, 4.825, 0.294], [0.135, 2.102, 7.552], [5.076, 1.655, 1.06], [7.978, 8.971, 2.841], [4.428, 5.629, 3.504], [1.62, 2.791, 9.734], [1.662, 8.743, 0.179], [4.132, 3.028, 3.328], [10.518, 6.946, 0.229], [9.658, 5.323, 6.58], [10.142, 2.442, 10.466], [10.423, 9.143, 9.546], [9.744, 9.529, 4.886], [3.544, 8.299, 4.782], [9.168, 0.16, 1.161], [7.631, 8.989, 8.698], [7.072, 4.411, 6.503], [8.208, 0.616, 3.736], [0.12, 4.671, 9.043], [2.149, 2.397, 1.26], [2.05, 4.951, 2.384], [8.581, 2.149, 6.134], [6.814, 6.333, 2.019], [10.556, 8.914, 2.108], [3.466, 7.69, 2.114], [9.044, 6.714, 8.955], [6.103, 4.136, 1.252], [3.382, 1.023, 10.108], [6.79, 1.93, 8.149], [8.292, 8.682, 0.114], [0.609, 0.263, 10.618], [8.762, 3.841, 8.646]], "Si": [[7.027, 5.429, 0.552], [3.98, 7.697, 6.53], [0.012, 2.913, 9.055], [9.539, 7.81, 10.217], [4.437, 7.345, 3.528], [9.751, 5.265, 8.322], [8.989, 9.47, 1.506], [4.507, 10.978, 6.972], [1.299, 0.154, 3.67], [3.394, 10.911, 2.645], [11.06, 5.514, 5.53], [6.858, 9.317, 10.246], [7.43, 7.338, 3.243], [7.832, 3.108, 7.381], [9.134, 9.916, 8.55], [8.72, 3.43, 10.35], [3.168, 4.437, 3.619], [0.944, 9.712, 9.997], [10.165, 3.147, 2.738], [1.707, 7.76, 4.533], [3.652, 9.212, 8.319], [2.308, 11.072, 5.832], [0.408, 2.202, 4.329], [5.818, 6.078, 9.624], [0.004, 9.324, 3.748], [5.746, 3.137, 4.207], [9.974, 0.72, 10.746], [0.526, 7.893, 1.176], [4.846, 8.122, 10.113], [5.34, 4.045, 6.257], [7.528, 7.282, 8.306], [3.782, 4.777, 9.158], [1.822, 3.951, 5.495], [8.106, 5.717, 5.888], [6.41, 10.38, 5.7], [10.222, 1.531, 6.206], [4.236, 10.043, 4.637], [1.853, 2.066, 6.975], [6.57, 2.491, 1.11], [1.873, 1.484, 10.873], [7.378, 1.452, 5.021], [4.69, 0.363, 0.002], [1.194, 9.363, 7.034], [10.127, 5.489, 1.095], [3.687, 1.993, 2.072], [5.165, 2.075, 7.563], [8.219, 10.018, 4.205], [3.349, 8.68, 0.699], [7.279, 1.086, 9.587], [1.538, 4.598, 10.151], [1.982, 6.698, 2.462], [3.301, 2.349, 8.886], [1.04, 3.933, 1.389], [9.817, 5.448, 3.456], [6.179, 8.041, 5.868], [3.452, 5.428, 6.924], [10.16, 10.258, 6.451], [1.356, 7.015, 6.673], [5.907, 4.952, 2.762], [8.49, 1.427, 2.233]]}}, "structure_relaxed_by_dft": {"cubic_cell_side_angstrom": 11.079, "positions_angstrom": {"N": [[1.919, 9.541, 8.626], [7.4, 2.414, 10.66], [8.32, 6.134, 4.216], [6.039, 7.649, 4.17], [6.201, 10.991, 10.273], [3.954, 10.273, 1.092], [7.441, 7.146, 6.605], [8.827, 0.308, 9.41], [8.677, 4.846, 0.283], [0.108, 2.124, 7.559], [5.064, 1.678, 1.019], [8.016, 8.961, 2.842], [4.411, 5.626, 3.515], [1.621, 2.794, 9.757], [1.672, 8.768, 0.197], [4.164, 3.028, 3.313], [10.514, 6.986, 0.237], [9.618, 5.311, 6.577], [10.125, 2.449, 10.451], [10.407, 9.161, 9.553], [9.822, 9.521, 4.863], [3.574, 8.3, 4.825], [9.153, 0.167, 1.142], [7.618, 8.98, 8.706], [7.012, 4.408, 6.507], [8.232, 0.622, 3.714], [0.128, 4.681, 9.059], [2.161, 2.368, 1.279], [2.052, 4.969, 2.38], [8.593, 2.156, 6.129], [6.792, 6.354, 2.009], [10.59, 8.959, 2.113], [3.486, 7.69, 2.114], [9.041, 6.72, 8.956], [6.131, 4.131, 1.27], [3.351, 0.984, 10.107], [6.771, 1.933, 8.121], [8.283, 8.7, 0.115], [0.587, 0.274, 10.6], [8.741, 3.859, 8.645]], "Si": [[7.024, 5.435, 0.553], [4.086, 7.773, 6.588], [0.017, 2.919, 9.062], [9.527, 7.824, 10.223], [4.455, 7.335, 3.551], [9.755, 5.263, 8.329], [9.0, 9.484, 1.511], [4.42, 11.016, 6.878], [1.413, 0.138, 3.702], [3.484, 10.899, 2.69], [11.008, 5.386, 5.503], [6.857, 9.33, 10.255], [7.435, 7.346, 3.233], [7.829, 3.114, 7.371], [9.119, 9.916, 8.538], [8.715, 3.445, 10.344], [3.162, 4.415, 3.607], [0.925, 9.721, 10.012], [10.125, 3.107, 2.692], [1.763, 7.773, 4.534], [3.638, 9.321, 8.309], [2.23, 11.062, 5.904], [0.328, 2.119, 4.268], [5.804, 6.112, 9.651], [0.074, 9.352, 3.74], [5.751, 3.154, 4.213], [9.956, 0.73, 10.732], [0.534, 7.913, 1.184], [4.828, 8.174, 10.089], [5.272, 4.028, 6.255], [7.518, 7.277, 8.312], [3.78, 4.825, 9.192], [1.688, 3.764, 5.327], [8.055, 5.704, 5.891], [6.512, 10.379, 5.718], [10.218, 1.492, 6.229], [4.404, 10.037, 4.65], [1.835, 2.073, 6.993], [6.57, 2.479, 1.1], [1.866, 1.477, 10.898], [7.381, 1.432, 5.009], [4.681, 0.37, 11.068], [1.187, 9.252, 7.054], [10.147, 5.492, 1.071], [3.69, 1.986, 2.063], [5.123, 2.063, 7.577], [8.265, 10.015, 4.22], [3.36, 8.699, 0.704], [7.265, 1.101, 9.561], [1.558, 4.598, 10.184], [2.008, 6.704, 2.473], [3.295, 2.351, 8.906], [0.98, 3.994, 1.367], [9.743, 5.382, 3.454], [6.232, 8.135, 5.861], [3.497, 5.573, 7.001], [10.182, 10.19, 6.458], [1.393, 6.843, 6.609], [5.917, 4.962, 2.781], [8.486, 1.439, 2.21]]}}, "run_times": ["melt and quenches on learned NEPs in LAMMPS, and an anneal on PET-MAD-S 1.6, 6 runs (100 atoms): 3,651 to 5,618 s each on 4 vCPUs (AMD EPYC).", "r²SCAN+rVV10 relaxation in VASP, 6 runs (100 atoms): 301 to 710 s each on 16 vCPUs (AMD EPYC, Intel Xeon).", "r²SCAN response to a field in VASP, 4 runs (100 atoms): 915 to 2,696 s each on 16 vCPUs (AMD EPYC, Intel Xeon).", "r²SCAN+rVV10 force constants in VASP, 4 runs (100 atoms): 397 to 800 s each on 16 vCPUs (AMD EPYC, Intel Xeon).", "r²SCAN+rVV10 elastic constants in VASP, 6 runs (100 atoms): 560 to 1,632 s each on 16 vCPUs (AMD EPYC, Intel Xeon).", "HSE06 levels in VASP, 4 runs (100 atoms): 105 to 241 s each on 16 vCPUs (AMD EPYC, Intel Xeon).", "r²SCAN optical spectrum in VASP, 4 runs (100 atoms): 375 to 1,120 s each on 16 vCPUs (AMD EPYC, Intel Xeon).", "r²SCAN response to a field in VASP (again, by damped steps, as the Born charges had missed their sum rule) (100 atoms): 8,313 s on 16 vCPUs (AMD EPYC)."]}